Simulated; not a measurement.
{"formula": "Ca5Mg2", "space_group": "R-3m", "property": "plasma frequency and Fermi velocity", "method": {"name": "r²SCAN", "program": "The DFT code and BoltzTraP2 26.3.1", "known_error": "In our tests on 28 metals, its plasma frequencies missed the measured ones by 13% in the median and were mostly too high, most of all in the magnets Fe and FeSn, at 1.7 and 2.6 times the measured."}, "notes": ["BoltzTraP2 interpolated the bands from 1794 irreducible k-points. The sums over the Fermi surface are at 300 K, without spin–orbit coupling. The plasma frequency is Drude's, unscreened. All electrons are taken to have one mean free path λ, which isn't calculated. Correlations that make electrons heavier are left out."], "values": {"plasma_frequency_eV": 3.37, "rms_fermi_velocity_1e5_m_per_s": 4.31, "resistivity_times_mean_free_path_1e-16_ohm_m2": 20.4, "lowest_plasma_frequency_eV": 3.15, "highest_plasma_frequency_eV": 3.76, "resistivity_times_mean_free_path_along_best_axis_1e-16_ohm_m2": 18.1, "resistivity_times_mean_free_path_along_worst_axis_1e-16_ohm_m2": 21.8}, "structure": {"cell": {"a": 5.87, "c": 25.391}, "sites": [["Ca", "3a", 0, 0, 0], ["Ca", "6c", 0, 0, 0.1456], ["Ca", "6c", 0, 0, 0.4164], ["Mg", "6c", 0, 0, 0.2793]], "relaxed_in": "r²SCAN", "starting_structure": "a calculated one from the Alexandria database"}, "ground_state": {"method": "r²SCAN", "program": "dft", "energy_above_hull_meV_per_atom": 40, "magnetic_order": "none"}, "notes_on_the_results": {"notes": ["The plasma frequency is 3.15 eV in the ab plane and 3.76 along c, with a root mean square of 3.37. On their own k-mesh, these sums have 0.84 states per eV and atom at the Fermi level.", "The resistivity times λ is 21.8 × 10⁻¹⁶ Ω m² in the ab plane and 18.1 along c, with a harmonic mean of 20.4."]}, "run_times": {"this_property": ["r²SCAN single point with band energies, 2 runs (7 atoms, 196 k-points): 13 s (bands at 40 k-points) and 19 s (bands at 98 k-points) on 4 vCPUs (AMD EPYC).", "r²SCAN single point with band energies, 7 runs (7 atoms, 196 k-points): from 10 s (bands at 320 k-points) to 28 s (bands at 1,794 k-points) on 16 vCPUs, summing to 96 s.", "BoltzTraP2, band interpolation and Boltzmann transport, 5 runs (7 atoms, 7 bands): from 3 s (40 irreducible k-points) to 22 s (1,794 irreducible k-points) on 4 vCPUs (AMD EPYC), summing to 40 s.", "Together these used 30 vCPU-minutes."]}}